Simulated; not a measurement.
{"material": "In₀.₁₂₅Al₀.₈₇₅N/Al₀.₁₂₅Ga₀.₈₇₅N on GaN(0001)", "family": "junctions of wurtzite nitrides and oxides", "design": {"substrate": "GaN", "face": "0001", "first": "In0.125Al0.875N", "second": "Al0.125Ga0.875N"}, "junction": "In₀.₁₂₅Al₀.₈₇₅N/Al₀.₁₂₅Ga₀.₈₇₅N on GaN(0001)", "substrate": "GaN", "face": "0001", "method": "VASP. Each layer is strained to the substrate's lattice and relaxed in r²SCAN+rVV10. Its band edges are HSE06's, plus the shift that spin–orbit coupling gives the valence edge in r²SCAN. A superlattice of the two, relaxed in r²SCAN, lines them up. An alloy's conduction edge is the centre of its lowest unfolded valley.", "check_against_measurements": {"summary": "Against ten measured wurtzite junctions, all with GaN or ZnO as one side, changes in the barrier for holes were worse than predicting none. That comes from ScAlN on GaN, which missed a second-hand value (Jin et al., 2020, as quoted by Lonergan et al., 2026) by 0.79 eV. Our DFT code gives the same barrier within 0.01, and the cause is unchecked. Scandium was left out of these rules after that was seen. The other nine missed by 0.07 on average, where their measured barriers average only 0.11 and none is over 0.25, so they miss the bar too. Of four barriers for electrons, two came out at about half the measured value, and one at over twice it. Larger barriers are unchecked, and the gaps weren't scored.", "properties": {"barrier for electrons": {"bar": "missed, with only four measured junctions against the six needed, which were 0.18 eV off on barriers that average 0.33", "least_change_taken_as_resolved": "0.35 eV"}, "barrier for holes": {"bar": "missed, with an error in a change of 0.25 eV, or 0.09 without one junction with scandium, where predicting no change has 0.17 and the bar is half of that", "least_change_taken_as_resolved": "0.35 eV"}}, "failed": {"barrier for holes, counting one junction with scandium, which was then left out of the family": "an error in a change of 0.25 eV, against a bar of 0.09 and 0.17 for predicting no change"}}, "limits": "The atoms are at rest and the interfaces abrupt. Each layer is taken as coherent and uniform, whether or not it could be grown so. This method's gaps are mostly too small, by up to about 0.3 eV in cubic III–V compounds, 0.5 in cubic II–VI ones and 0.9 in ZnO, so it can close a narrow gap that is really open. On this polar face the layers' polarisation gives them fields. The barriers are the steps at the interfaces, without those. An alloy's small cell can split its top valence bands without any strain, which lifts its valence edge. The small cell also mixes the valleys, so the conduction edge can lie 0.3 eV above the cell's lowest level, and is then uncertain by about 0.1. The line-up is the mean over two cuts of the alloy's cell, of which the first is shown.", "definition": "A barrier is the step in energy that a carrier meets in passing from the first layer into the second, as the mean of the superlattice's two interfaces. For electrons it is the second layer's conduction edge less the first's, and for holes the first layer's valence edge less the second's.", "barriers_eV": {"HSE06": {"electrons": -0.513, "holes": -0.358}, "HSE06 with spin–orbit coupling": {"electrons": -0.513, "holes": -0.359}}, "alignment_as_calculated": "of type I, with both carriers in the second layer", "fields_along_0001_in_the_superlattices_layers_MV_per_cm": [3.6, -2.8], "first_layer": {"material": "In0.125Al0.875N", "cell": "one special quasirandom structure of 32 atoms", "unstrained_a_by_Vegards_law_A": 3.157, "mean_strain_in_plane_percent": 0.79, "strain_along_growth_axis_percent": -0.35, "mean_tensile_stress_in_plane_GPa": 3.5, "mean_bond_lengths_A": {"Al–N": 1.909, "In–N": 2.1}, "band_gap_eV": {"HSE06": 4.338, "HSE06 with spin–orbit coupling": 4.338}, "HSE06_valleys_above_conduction_edge_eV": {"Γ": [0.0], "U": [1.48, 1.49, 1.48], "K": [1.84], "M": [2.26, 2.24, 2.26]}, "r2SCAN_splitting_of_top_two_valence_bands_by_strain_and_the_cells_low_symmetry_eV": 0.122, "structure_before_relaxing": {"cell_A": [[6.364, 0.0, 0.0], [-3.182, 5.511, 0.0], [0.0, 0.0, 10.078]], "symbols": ["In", "N", "Al", "N", "Al", "N", "Al", "N", "Al", "N", "In", "N", "Al", "N", "Al", "N", "Al", "N", "Al", "N", "Al", "N", "Al", "N", "Al", "N", "Al", "N", "Al", "N", "Al", "N"], "positions_A": [[0.0, 1.837, 1.26], [0.0, 1.837, 3.149], [1.591, 0.919, 3.779], [1.591, 0.919, 0.63], [0.0, 1.837, 6.299], [0.0, 1.837, 8.189], [1.591, 0.919, 8.818], [1.591, 0.919, 5.669], [-1.591, 4.593, 1.26], [-1.591, 4.593, 3.149], [0.0, 3.674, 3.779], [0.0, 3.674, 0.63], [-1.591, 4.593, 6.299], [-1.591, 4.593, 8.189], [0.0, 3.674, 8.818], [0.0, 3.674, 5.669], [3.182, 1.837, 1.26], [3.182, 1.837, 3.149], [4.773, 0.919, 3.779], [4.773, 0.919, 0.63], [3.182, 1.837, 6.299], [3.182, 1.837, 8.189], [4.773, 0.919, 8.818], [4.773, 0.919, 5.669], [1.591, 4.593, 1.26], [1.591, 4.593, 3.149], [3.182, 3.674, 3.779], [3.182, 3.674, 0.63], [1.591, 4.593, 6.299], [1.591, 4.593, 8.189], [3.182, 3.674, 8.818], [3.182, 3.674, 5.669]]}, "structure_after_relaxing": {"cell_A": [[6.364, 0.0, 0.0], [-3.182, 5.511, 0.0], [0.0, 0.0, 10.091]], "symbols": ["In", "N", "Al", "N", "Al", "N", "Al", "N", "Al", "N", "In", "N", "Al", "N", "Al", "N", "Al", "N", "Al", "N", "Al", "N", "Al", "N", "Al", "N", "Al", "N", "Al", "N", "Al", "N"], "positions_A": [[-0.0, 1.823, 1.212], [-0.0, 1.698, 3.331], [1.598, 0.904, 3.81], [1.73, 0.857, 0.556], [-0.0, 1.807, 6.335], [-0.0, 1.82, 8.252], [1.617, 0.911, 8.773], [1.601, 0.899, 5.729], [-1.598, 4.612, 1.183], [-1.717, 4.679, 3.086], [0.0, 3.72, 3.814], [0.0, 3.822, 0.577], [-1.614, 4.589, 6.344], [-1.616, 4.591, 8.229], [0.0, 3.694, 8.759], [-0.0, 3.671, 5.941], [3.182, 1.826, 1.23], [3.182, 1.835, 3.18], [4.766, 0.904, 3.81], [4.634, 0.857, 0.556], [3.182, 1.84, 6.282], [3.182, 1.85, 8.177], [4.747, 0.911, 8.773], [4.763, 0.899, 5.729], [1.598, 4.612, 1.183], [1.717, 4.679, 3.086], [3.182, 3.693, 3.738], [3.182, 3.661, 0.63], [1.614, 4.589, 6.344], [1.616, 4.591, 8.229], [3.182, 3.663, 8.812], [3.182, 3.676, 5.674]]}}, "second_layer": {"material": "Al0.125Ga0.875N", "cell": "one special quasirandom structure of 32 atoms", "unstrained_a_by_Vegards_law_A": 3.172, "mean_strain_in_plane_percent": 0.32, "strain_along_growth_axis_percent": -0.09, "mean_tensile_stress_in_plane_GPa": 1.6, "mean_bond_lengths_A": {"Al–N": 1.899, "Ga–N": 1.949}, "band_gap_eV": {"HSE06": 3.467, "HSE06 with spin–orbit coupling": 3.466}, "HSE06_valleys_above_conduction_edge_eV": {"Γ": [0.0], "U": [2.03, 2.03, 2.03], "K": [2.87], "M": [2.89, 2.9, 2.89]}, "r2SCAN_splitting_of_top_two_valence_bands_by_strain_and_the_cells_low_symmetry_eV": 0.006, "structure_before_relaxing": {"cell_A": [[6.364, 0.0, 0.0], [-3.182, 5.511, 0.0], [0.0, 0.0, 10.291]], "symbols": ["Al", "N", "Ga", "N", "Ga", "N", "Ga", "N", "Ga", "N", "Al", "N", "Ga", "N", "Ga", "N", "Ga", "N", "Ga", "N", "Ga", "N", "Ga", "N", "Ga", "N", "Ga", "N", "Ga", "N", "Ga", "N"], "positions_A": [[0.0, 1.837, 1.286], [0.0, 1.837, 3.216], [1.591, 0.919, 3.859], [1.591, 0.919, 0.643], [0.0, 1.837, 6.432], [0.0, 1.837, 8.361], [1.591, 0.919, 9.004], [1.591, 0.919, 5.788], [-1.591, 4.593, 1.286], [-1.591, 4.593, 3.216], [0.0, 3.674, 3.859], [0.0, 3.674, 0.643], [-1.591, 4.593, 6.432], [-1.591, 4.593, 8.361], [0.0, 3.674, 9.004], [0.0, 3.674, 5.788], [3.182, 1.837, 1.286], [3.182, 1.837, 3.216], [4.773, 0.919, 3.859], [4.773, 0.919, 0.643], [3.182, 1.837, 6.432], [3.182, 1.837, 8.361], [4.773, 0.919, 9.004], [4.773, 0.919, 5.788], [1.591, 4.593, 1.286], [1.591, 4.593, 3.216], [3.182, 3.674, 3.859], [3.182, 3.674, 0.643], [1.591, 4.593, 6.432], [1.591, 4.593, 8.361], [3.182, 3.674, 9.004], [3.182, 3.674, 5.788]]}, "structure_after_relaxing": {"cell_A": [[6.364, 0.0, 0.0], [-3.182, 5.511, 0.0], [0.0, 0.0, 10.3]], "symbols": ["Al", "N", "Ga", "N", "Ga", "N", "Ga", "N", "Ga", "N", "Al", "N", "Ga", "N", "Ga", "N", "Ga", "N", "Ga", "N", "Ga", "N", "Ga", "N", "Ga", "N", "Ga", "N", "Ga", "N", "Ga", "N"], "positions_A": [[0.0, 1.84, 1.289], [-0.0, 1.879, 3.19], [1.584, 0.922, 3.846], [1.553, 0.937, 0.676], [0.0, 1.844, 6.422], [-0.0, 1.839, 8.37], [1.587, 0.919, 9.016], [1.589, 0.919, 5.796], [-1.587, 4.592, 1.289], [-1.556, 4.574, 3.244], [-0.0, 3.668, 3.84], [0.0, 3.633, 0.67], [-1.582, 4.589, 6.421], [-1.586, 4.593, 8.376], [-0.0, 3.671, 9.018], [-0.0, 3.671, 5.739], [3.182, 1.836, 1.28], [3.182, 1.838, 3.225], [4.78, 0.922, 3.846], [4.811, 0.937, 0.676], [3.182, 1.835, 6.431], [3.182, 1.834, 8.385], [4.777, 0.919, 9.016], [4.775, 0.919, 5.796], [1.587, 4.592, 1.289], [1.556, 4.574, 3.244], [3.182, 3.676, 3.855], [3.182, 3.677, 0.654], [1.582, 4.589, 6.421], [1.586, 4.593, 8.376], [3.182, 3.676, 9.005], [3.182, 3.674, 5.805]]}}, "superlattice_before_relaxing": {"cell_A": [[6.364, 0.0, 0.0], [-3.182, 5.511, 0.0], [0.0, 0.0, 30.587]], "symbols": ["In", "N", "Al", "N", "Al", "N", "Al", "N", "Al", "N", "In", "N", "Al", "N", "Al", "N", "Al", "N", "Al", "N", "Al", "N", "Al", "N", "Al", "N", "Al", "N", "Al", "N", "Al", "N", "In", "N", "Al", "N", "Al", "N", "In", "N", "Al", "N", "Al", "N", "Al", "N", "Al", "N", "Al", "N", "Ga", "N", "Ga", "N", "Ga", "N", "Ga", "N", "Al", "N", "Ga", "N", "Ga", "N", "Ga", "N", "Ga", "N", "Ga", "N", "Ga", "N", "Ga", "N", "Ga", "N", "Ga", "N", "Ga", "N", "Al", "N", "Ga", "N", "Ga", "N", "Al", "N", "Ga", "N", "Ga", "N", "Ga", "N", "Ga", "N"], "positions_A": [[-0.0, 1.823, 1.212], [-0.0, 1.698, 3.331], [1.598, 0.904, 3.81], [1.73, 0.857, 0.556], [-0.0, 1.807, 6.335], [-0.0, 1.82, 8.252], [1.617, 0.911, 8.773], [1.601, 0.899, 5.729], [-1.598, 4.612, 1.183], [-1.717, 4.679, 3.086], [-0.0, 3.72, 3.814], [-0.0, 3.822, 0.577], [-1.614, 4.589, 6.344], [-1.616, 4.591, 8.229], [-0.0, 3.694, 8.759], [-0.0, 3.671, 5.941], [3.182, 1.826, 1.23], [3.182, 1.835, 3.18], [4.766, 0.904, 3.81], [4.634, 0.857, 0.556], [3.182, 1.84, 6.282], [3.182, 1.85, 8.177], [4.747, 0.911, 8.773], [4.763, 0.899, 5.729], [1.598, 4.612, 1.183], [1.717, 4.679, 3.086], [3.182, 3.693, 3.738], [3.182, 3.661, 0.63], [1.614, 4.589, 6.344], [1.616, 4.591, 8.229], [3.182, 3.663, 8.812], [3.182, 3.676, 5.674], [-0.0, 1.823, 11.303], [-0.0, 1.698, 13.422], [1.598, 0.904, 13.901], [1.73, 0.857, 10.647], [-1.598, 4.612, 11.274], [-1.717, 4.679, 13.177], [-0.0, 3.72, 13.905], [-0.0, 3.822, 10.668], [3.182, 1.826, 11.321], [3.182, 1.835, 13.271], [4.766, 0.904, 13.901], [4.634, 0.857, 10.647], [1.598, 4.612, 11.274], [1.717, 4.679, 13.177], [3.182, 3.693, 13.83], [3.182, 3.661, 10.722], [0.0, 1.84, 16.426], [0.0, 1.879, 18.326], [1.584, 0.922, 18.982], [1.553, 0.937, 15.812], [0.0, 1.844, 21.559], [0.0, 1.839, 23.506], [1.587, 0.919, 24.152], [1.589, 0.919, 20.933], [-1.587, 4.592, 16.426], [-1.556, 4.574, 18.381], [0.0, 3.668, 18.977], [0.0, 3.633, 15.806], [-1.582, 4.589, 21.557], [-1.586, 4.593, 23.513], [0.0, 3.671, 24.154], [0.0, 3.671, 20.875], [3.182, 1.836, 16.416], [3.182, 1.838, 18.362], [4.78, 0.922, 18.982], [4.811, 0.937, 15.812], [3.182, 1.835, 21.567], [3.182, 1.834, 23.522], [4.777, 0.919, 24.152], [4.775, 0.919, 20.933], [1.587, 4.592, 16.426], [1.556, 4.574, 18.381], [3.182, 3.676, 18.992], [3.182, 3.677, 15.791], [1.582, 4.589, 21.557], [1.586, 4.593, 23.513], [3.182, 3.676, 24.142], [3.182, 3.674, 20.941], [0.0, 1.84, 26.726], [0.0, 1.879, 28.627], [1.584, 0.922, 29.283], [1.553, 0.937, 26.112], [-1.587, 4.592, 26.726], [-1.556, 4.574, 28.681], [0.0, 3.668, 29.277], [0.0, 3.633, 26.107], [3.182, 1.836, 26.717], [3.182, 1.838, 28.662], [4.78, 0.922, 29.283], [4.811, 0.937, 26.112], [1.587, 4.592, 26.726], [1.556, 4.574, 28.681], [3.182, 3.676, 29.292], [3.182, 3.677, 26.091]]}, "superlattice_after_relaxing": {"cell_A": [[6.364, 0.0, 0.0], [-3.182, 5.511, 0.0], [0.0, 0.0, 30.587]], "symbols": ["In", "N", "Al", "N", "Al", "N", "Al", "N", "Al", "N", "In", "N", "Al", "N", "Al", "N", "Al", "N", "Al", "N", "Al", "N", "Al", "N", "Al", "N", "Al", "N", "Al", "N", "Al", "N", "In", "N", "Al", "N", "Al", "N", "In", "N", "Al", "N", "Al", "N", "Al", "N", "Al", "N", "Al", "N", "Ga", "N", "Ga", "N", "Ga", "N", "Ga", "N", "Al", "N", "Ga", "N", "Ga", "N", "Ga", "N", "Ga", "N", "Ga", "N", "Ga", "N", "Ga", "N", "Ga", "N", "Ga", "N", "Ga", "N", "Al", "N", "Ga", "N", "Ga", "N", "Al", "N", "Ga", "N", "Ga", "N", "Ga", "N", "Ga", "N"], "positions_A": [[-0.0, 1.837, 1.238], [-0.0, 1.704, 3.346], [1.598, 0.909, 3.823], [1.726, 0.864, 0.593], [-0.0, 1.81, 6.34], [-0.0, 1.823, 8.246], [1.617, 0.914, 8.769], [1.602, 0.903, 5.731], [-1.595, 4.618, 1.207], [-1.715, 4.683, 3.099], [-0.0, 3.724, 3.833], [-0.0, 3.831, 0.575], [-1.615, 4.594, 6.349], [-1.617, 4.594, 8.223], [-0.0, 3.698, 8.755], [-0.0, 3.675, 5.947], [3.182, 1.835, 1.251], [3.182, 1.841, 3.191], [4.766, 0.909, 3.823], [4.638, 0.864, 0.593], [3.182, 1.844, 6.287], [3.182, 1.854, 8.172], [4.746, 0.914, 8.769], [4.762, 0.903, 5.731], [1.595, 4.618, 1.207], [1.715, 4.683, 3.099], [3.182, 3.699, 3.753], [3.182, 3.674, 0.671], [1.614, 4.594, 6.349], [1.617, 4.594, 8.223], [3.182, 3.667, 8.81], [3.182, 3.681, 5.676], [0.0, 1.825, 11.286], [0.0, 1.698, 13.389], [1.595, 0.905, 13.878], [1.731, 0.858, 10.632], [-1.596, 4.615, 11.264], [-1.715, 4.679, 13.157], [0.0, 3.717, 13.891], [-0.0, 3.826, 10.652], [3.182, 1.826, 11.31], [3.182, 1.833, 13.249], [4.77, 0.905, 13.878], [4.633, 0.858, 10.632], [1.596, 4.615, 11.264], [1.715, 4.679, 13.157], [3.182, 3.692, 13.802], [3.182, 3.663, 10.71], [0.0, 1.8, 16.436], [0.0, 1.846, 18.342], [1.587, 0.911, 18.992], [1.566, 0.915, 15.787], [0.0, 1.838, 21.551], [0.0, 1.838, 23.504], [1.583, 0.917, 24.147], [1.593, 0.914, 20.943], [-1.614, 4.588, 16.464], [-1.571, 4.564, 18.412], [0.0, 3.65, 18.957], [0.0, 3.627, 15.998], [-1.577, 4.582, 21.55], [-1.583, 4.592, 23.511], [0.0, 3.667, 24.148], [0.0, 3.661, 20.867], [3.182, 1.831, 16.4], [3.182, 1.829, 18.356], [4.777, 0.911, 18.992], [4.798, 0.915, 15.787], [3.182, 1.826, 21.578], [3.182, 1.83, 23.533], [4.781, 0.917, 24.147], [4.771, 0.914, 20.943], [1.614, 4.588, 16.464], [1.571, 4.564, 18.412], [3.182, 3.658, 19.016], [3.182, 3.671, 15.723], [1.578, 4.582, 21.55], [1.583, 4.592, 23.511], [3.182, 3.678, 24.124], [3.182, 3.663, 20.962], [-0.0, 1.846, 26.728], [-0.0, 1.891, 28.647], [1.61, 0.923, 29.243], [1.548, 0.942, 26.112], [-1.591, 4.593, 26.706], [-1.563, 4.576, 28.66], [-0.0, 3.702, 29.263], [-0.0, 3.634, 26.105], [3.182, 1.846, 26.684], [3.182, 1.858, 28.621], [4.754, 0.923, 29.243], [4.816, 0.942, 26.112], [1.591, 4.593, 26.706], [1.563, 4.576, 28.66], [3.182, 3.679, 29.283], [3.182, 3.685, 26.072]]}, "run_times": ["r²SCAN+rVV10 relaxation of a strained layer in VASP, 2 runs (32 atoms): 1,412 to 1,568 s each on 16 vCPUs (AMD EPYC).", "r²SCAN and HSE06 levels of a strained layer in VASP, 2 runs (32 atoms): 1,230 to 2,691 s each on 16 vCPUs (AMD EPYC, Intel Xeon).", "r²SCAN levels of a strained layer, without and with spin–orbit coupling, in VASP, 2 runs (32 atoms): 554 to 847 s each on 16 vCPUs (AMD EPYC, Intel Xeon).", "r²SCAN relaxation of the superlattice in VASP, 2 runs (96 atoms): 3,749 to 4,881 s each on 60 vCPUs (AMD EPYC)."]}